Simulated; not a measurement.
{"formula": "Fr3Co2F7", "space_group": "I4/mmm", "property": "Bader charges", "method": {"name": "r²SCAN+U (U = 2.3 eV on Co), with Bader's analysis of the density", "program": "our DFT code", "known_error": "In our tests on over 100 crystals, our DFT code's and VASP's mean charges of an element differed by 0.01 e in the median, and by about 0.3 e at most, in perchlorates, where our DFT code's match a calculation with all the electrons."}, "notes": ["A Bader charge is not an oxidation state: in a salt it's usually smaller, and in an alloy it also counts how the atoms share the space.", "Our own script averages the atoms' charges, and gives any maximum of the density on a bond between two like atoms of a non-metal or metalloid to those atoms.", "The values leave out spin–orbit coupling.", "The remaining notes are on the crystal's structure and ground state.", "Nearly all the compounds of Fr from which the hull is built are copies of like elements' compounds, so a missing competing phase is likelier than usual.", "In our tests on five chlorides and bromides, the gap in r²SCAN with a U was up to 1.5 eV too narrow. We have tested no fluoride, whose gap may be several eV too narrow.", "r²SCAN+U can choose the wrong magnetic order, or give one to a crystal that really has none."], "structure": {"cell": {"a": 4.297, "c": 23.667}, "sites": [["Fr", "2a", 0, 0, 0], ["Fr", "4e", 0, 0, 0.1854], ["Co", "4e", 0, 0, 0.4107], ["F", "2b", 0, 0, 0.5], ["F", "4e", 0, 0, 0.3266], ["F", "8g", 0, 0.5, 0.0918]], "relaxed_in": "r²SCAN+U (U = 2.3 eV on Co)", "starting_structure": "a guess, made by putting other elements into another crystal's structure, with its cell estimated from like compounds, by learned potentials and a fit to DFT's volumes"}, "values": {"mean_charges_e": {"Fr": 0.93, "Co": 1.54, "F": -0.84}, "mean_basin_volumes_Å3": {"Fr": 34.5, "Co": 9.7, "F": 13.7}}, "ground_state": {"method": "r²SCAN+U", "program": "our DFT code", "energy_above_hull_meV_per_atom": 33, "magnetic_order": "antiferromagnetic"}, "run_times": {"this_property": ["Our DFT code, r²SCAN+U single point with Bader charges (24 atoms, 96 k-points, spin-polarised): 2.8 min on 16 vCPUs (Intel Xeon)."]}}